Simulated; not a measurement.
{"material": "Na(110) on Ti₂N(110) (anti-rutile structure)", "family": "metal films on conducting carbides and nitrides", "design": {"metal": "Na(110)", "substrate": "Ti2N(110)"}, "interface": "Na(110) on Ti₂N(110) (anti-rutile structure)", "metal_structure": "bcc", "model": "A clean film on a clean face, at 0 K. It is strained to a common cell with at least six of its atoms to a layer, and never to a smaller one or a multiple of that, even where the two lattices match, so it usually meets the face at many different sites. The work of adhesion is the work to part them, or twice the metal's surface energy if that is less. The contact angle follows from it by the Young–Dupré equation.", "method": "r²SCAN+rVV10 with PAW at 450 eV, in the DFT code. The learned potential PET-MAD searched for the face's reconstruction and the film's placing, and DFT relaxed the lowest that it found, with the ceramic's lower half held and the film's outer layers rigid. There is no dipole correction. Each material's crystal and surface energy, and an insulator's band edges, were calculated once beforehand, and aren't among this design's timed runs.", "check_against_measurements": {"summary": "The work of adhesion was compared with published wetting, mostly read at second hand (Samsonov 1980, Xiao 1996, Nicholas 1998, Frage 2002, and others). Nearly all is of liquid drops, whose works were divided by 0.78, the median ratio of the liquids' measured tensions to the calculated surface energies. Only six pairs on these crystals were scored, too few for a verdict. Changes between Ag, Cu, Co and Ni on TiN were 0.89 J/m² off, against 1.68 for predicting none. The one change of substrate was 2.7 J/m² off, against a single doubtful angle for Co on ZrN, so the least change is supported only for a change of metal. On TiN and TiC, Ag, Cu, Co and Sn came out 0.5 to 1.2 J/m² too high. Pairs that reacted in the laboratory or were disputed were left out, though some are allowed here, such as Co on TiC. The angle was not scored, and the height is unchecked. Those six are all on the rock salt structure. Two that were found later, Cu on Mo₂C and Ag on Ti₂SnC, were missed by 0.1 and 0.2 J/m². The second was calculated to wet fully, so its value is just twice silver's surface energy. The other structures are unchecked, as are films of Sb, Bi and compounds.", "properties": {"work of adhesion": {"bar": "missed, with an error in a change of 1.30 J/m² where at most 0.45 was allowed, on 4 independent changes where 8 were needed", "least_change_taken_as_resolved": "1.5 J/m²"}}}, "work_of_adhesion_J_per_m2": 0.53, "work_to_part_J_per_m2": 1.16, "work_to_part_before_sides_relax_J_per_m2": 1.26, "work_to_part_by_PET_MAD_J_per_m2": 0.94, "given_back_as_sides_relax_J_per_m2": {"film": 0.08, "ceramic": 0.02}, "contact_angle_degrees": 0, "metal_surface_energy_J_per_m2": 0.26, "ceramic_surface_energy_mean_of_both_faces_J_per_m2": 2.87, "first_layer_above_highest_ceramic_atom_angstrom": 2.26, "first_layer_to_nearest_ceramic_atom": {"Na–Ti": {"least_angstrom": 3.09, "mean_angstrom": 3.2, "film_atoms": 7, "film_atoms_near_the_least": 7, "near_means_within_angstrom": 0.35}, "Na–N": {"least_angstrom": 2.87, "mean_angstrom": 3.79, "film_atoms": 7, "film_atoms_near_the_least": 2, "near_means_within_angstrom": 0.35}}, "in_the_top_angstrom_of_a_cell_of_the_bare_face": "1 Ti", "area_angstrom2": 84.1, "film_principal_strains": [0.0142, -0.0545], "angle_as_laid_between_film_shortest_in_plane_bond_and_face_shortest_repeat_degrees": 33.4, "k_mesh": [4, 2, 1], "crystals": ["Ti₂N is indexed in P42/mnm, with a = 4.925 Å, c = 3.019 Å, as DFT relaxed it. It started from the Crystallography Open Database's entry 1100031, which PET-MAD relaxed first."], "structure_relaxed_by_PET_MAD": {"cell_angstrom": [[0.0, -6.037, 0.0], [13.93, -3.019, 0.0], [0.0, 0.0, 32.235]], "elements": ["Ti", "Ti", "Ti", "Ti", "N", "N", "N", "N", "Ti", "Ti", "Ti", "Ti", "Ti", "Ti", "Ti", "Ti", "N", "N", "N", "N", "Ti", "Ti", "Ti", "Ti", "Ti", "Ti", "Ti", "Ti", "Ti", "Ti", "Ti", "Ti", "Ti", "Ti", "Ti", "Ti", "N", "N", "N", "N", "N", "N", "N", "N", "Ti", "Ti", "Ti", "Ti", "Ti", "Ti", "Ti", "Ti", "N", "N", "N", "N", "Ti", "Ti", "Ti", "Ti", "Ti", "Ti", "Ti", "Ti", "N", "N", "N", "N", "Ti", "Ti", "Ti", "Ti", "Na", "Na", "Na", "Na", "Na", "Na", "Na", "Na", "Na", "Na", "Na", "Na", "Na", "Na", "Na", "Na", "Na", "Na", "Na", "Na", "Na", "Na", "Na", "Na", "Na", "Na", "Na", "Na"], "positions_angstrom": [[3.482, -6.04, 5.5], [3.482, -3.021, 5.5], [10.447, -6.04, 5.5], [10.447, -3.021, 5.5], [3.481, -4.53, 6.791], [3.481, -1.511, 6.791], [10.446, -4.53, 6.791], [10.446, -7.548, 6.791], [1.375, -4.53, 6.793], [1.375, -1.511, 6.793], [8.34, -4.53, 6.793], [8.34, -7.548, 6.793], [5.587, -4.53, 6.791], [5.587, -1.511, 6.791], [12.552, -4.53, 6.791], [12.552, -7.548, 6.791], [6.964, -6.039, 6.722], [6.964, -3.02, 6.722], [13.929, -6.039, 6.722], [13.929, -3.02, 6.722], [3.482, -6.038, 8.202], [3.482, -3.02, 8.202], [10.447, -6.038, 8.202], [10.447, -3.02, 8.202], [6.964, -6.037, 8.864], [6.964, -3.019, 8.864], [13.929, -6.037, 8.864], [13.929, -3.019, 8.864], [4.898, -4.528, 10.272], [4.898, -1.509, 10.272], [11.863, -4.528, 10.272], [11.863, -7.546, 10.272], [2.067, -4.528, 10.272], [2.067, -1.509, 10.272], [9.032, -4.528, 10.272], [9.032, -7.546, 10.272], [6.965, -4.528, 10.272], [6.965, -1.509, 10.272], [0.0, -1.509, 10.272], [0.0, -4.528, 10.272], [3.482, -6.037, 10.272], [3.482, -3.019, 10.272], [10.447, -6.037, 10.272], [10.447, -3.019, 10.272], [6.969, -6.034, 11.677], [6.969, -3.019, 11.682], [13.93, -6.034, 11.677], [13.93, -3.019, 11.683], [3.481, -6.042, 12.342], [3.486, -3.023, 12.342], [10.448, -6.038, 12.345], [10.448, -3.025, 12.35], [3.486, -4.537, 13.798], [3.476, -1.518, 13.798], [10.446, -4.534, 13.807], [10.445, -7.556, 13.799], [1.39, -4.524, 13.668], [1.376, -1.51, 13.755], [8.341, -4.527, 13.744], [8.347, -7.544, 13.712], [5.587, -4.528, 13.754], [5.574, -1.507, 13.667], [12.553, -4.526, 13.748], [12.545, -7.542, 13.706], [6.963, -6.045, 13.809], [6.963, -3.009, 13.832], [13.934, -6.044, 13.809], [13.932, -3.007, 13.836], [3.481, -6.054, 15.091], [3.481, -3.035, 15.09], [10.446, -6.058, 15.092], [10.446, -3.032, 15.106], [4.601, -10.762, 17.829], [6.603, -7.987, 16.532], [8.408, -10.867, 17.364], [10.407, -7.751, 18.064], [12.448, -10.894, 17.386], [14.207, -8.047, 16.491], [2.31, -7.756, 17.819], [2.391, -4.866, 20.629], [4.509, -7.886, 20.645], [6.492, -10.932, 20.809], [8.296, -7.918, 20.738], [10.418, -10.902, 20.684], [12.544, -7.913, 20.723], [14.353, -10.921, 20.82], [4.449, -10.966, 23.759], [6.439, -7.947, 23.759], [8.429, -10.966, 23.759], [10.419, -7.947, 23.759], [12.409, -10.966, 23.759], [14.399, -7.947, 23.759], [2.459, -7.947, 23.759], [2.459, -4.929, 26.735], [4.449, -7.947, 26.735], [6.439, -10.966, 26.735], [8.429, -7.947, 26.735], [10.419, -10.966, 26.735], [12.409, -7.947, 26.735], [14.399, -10.966, 26.735]]}, "structure_relaxed_by_DFT": {"cell_angstrom": [[0.0, -6.037, 0.0], [13.93, -3.019, 0.0], [0.0, 0.0, 32.235]], "elements": ["Ti", "Ti", "Ti", "Ti", "N", "N", "N", "N", "Ti", "Ti", "Ti", "Ti", "Ti", "Ti", "Ti", "Ti", "N", "N", "N", "N", "Ti", "Ti", "Ti", "Ti", "Ti", "Ti", "Ti", "Ti", "Ti", "Ti", "Ti", "Ti", "Ti", "Ti", "Ti", "Ti", "N", "N", "N", "N", "N", "N", "N", "N", "Ti", "Ti", "Ti", "Ti", "Ti", "Ti", "Ti", "Ti", "N", "N", "N", "N", "Ti", "Ti", "Ti", "Ti", "Ti", "Ti", "Ti", "Ti", "N", "N", "N", "N", "Ti", "Ti", "Ti", "Ti", "Na", "Na", "Na", "Na", "Na", "Na", "Na", "Na", "Na", "Na", "Na", "Na", "Na", "Na", "Na", "Na", "Na", "Na", "Na", "Na", "Na", "Na", "Na", "Na", "Na", "Na", "Na", "Na"], "positions_angstrom": [[3.482, -6.04, 5.5], [3.482, -3.021, 5.5], [10.447, -6.04, 5.5], [10.447, -3.021, 5.5], [3.481, -4.53, 6.791], [3.481, -1.511, 6.791], [10.446, -4.53, 6.791], [10.446, -7.548, 6.791], [1.375, -4.53, 6.793], [1.375, -1.511, 6.793], [8.34, -4.53, 6.793], [8.34, -7.548, 6.793], [5.587, -4.53, 6.791], [5.587, -1.511, 6.791], [12.552, -4.53, 6.791], [12.552, -7.548, 6.791], [6.964, -6.039, 6.722], [6.964, -3.02, 6.722], [13.929, -6.039, 6.722], [13.929, -3.02, 6.722], [3.482, -6.038, 8.202], [3.482, -3.02, 8.202], [10.447, -6.038, 8.202], [10.447, -3.02, 8.202], [6.964, -6.037, 8.864], [6.964, -3.019, 8.864], [13.929, -6.037, 8.864], [13.929, -3.019, 8.864], [4.898, -4.528, 10.272], [4.898, -1.509, 10.272], [11.863, -4.528, 10.272], [11.863, -7.546, 10.272], [2.067, -4.528, 10.272], [2.067, -1.509, 10.272], [9.032, -4.528, 10.272], [9.032, -7.546, 10.272], [6.965, -4.528, 10.272], [6.965, -1.509, 10.272], [0.0, -1.509, 10.272], [0.0, -4.528, 10.272], [3.482, -6.037, 10.272], [3.482, -3.019, 10.272], [10.447, -6.037, 10.272], [10.447, -3.019, 10.272], [6.967, -6.034, 11.677], [6.967, -3.019, 11.682], [13.928, -6.034, 11.676], [13.928, -3.019, 11.682], [3.48, -6.038, 12.344], [3.483, -3.02, 12.344], [10.446, -6.039, 12.347], [10.446, -3.02, 12.349], [3.488, -4.532, 13.761], [3.475, -1.513, 13.759], [10.446, -4.532, 13.756], [10.446, -7.554, 13.774], [1.388, -4.52, 13.68], [1.373, -1.507, 13.775], [8.34, -4.526, 13.758], [8.342, -7.54, 13.731], [5.59, -4.526, 13.775], [5.574, -1.503, 13.679], [12.553, -4.526, 13.758], [12.549, -7.539, 13.722], [6.96, -6.039, 13.818], [6.961, -3.006, 13.842], [13.932, -6.038, 13.816], [13.931, -3.005, 13.844], [3.478, -6.047, 15.071], [3.484, -3.027, 15.07], [10.447, -6.04, 15.07], [10.45, -3.042, 15.078], [4.707, -10.834, 17.788], [6.623, -7.995, 16.547], [8.409, -10.903, 17.358], [10.396, -7.814, 18.016], [12.434, -10.926, 17.398], [14.191, -8.036, 16.519], [2.23, -7.824, 17.774], [2.381, -4.884, 20.511], [4.525, -7.892, 20.524], [6.503, -10.917, 20.799], [8.292, -7.904, 20.67], [10.416, -10.917, 20.574], [12.54, -7.918, 20.658], [14.342, -10.94, 20.784], [4.449, -10.964, 23.76], [6.439, -7.945, 23.76], [8.429, -10.964, 23.76], [10.419, -7.945, 23.76], [12.409, -10.964, 23.76], [14.399, -7.945, 23.76], [2.459, -7.945, 23.76], [2.459, -4.927, 26.737], [4.449, -7.945, 26.737], [6.439, -10.964, 26.737], [8.429, -7.945, 26.737], [10.419, -10.964, 26.737], [12.409, -7.945, 26.737], [14.399, -10.964, 26.737]]}, "work_of_adhesion_is_capped": "The calculated work to part is larger than the metal's own work of cohesion, so the work of adhesion is the latter. The work to part is the interface's, and a margin of under about 0.1 J/m² doesn't settle which would break first.", "notes_on_the_results": {"warnings": ["In every placing that PET-MAD tried, some atom left its layer, so this interface is not abrupt."]}, "run_times": ["search of a film's placings with PET-MAD (100 atoms): 62 s on 16 vCPUs (AMD EPYC).", "r²SCAN+rVV10 relaxation of a slab, 5 runs (28 to 100 atoms): 42 to 523 s each on 16 vCPUs (AMD EPYC, Intel Xeon)."]}